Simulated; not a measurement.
{"formula": "RbTlPuF6", "space_group": "P-31c", "property": "magnetic ground state among collinear orders", "method": {"name": "r²SCAN+U (U = 1 eV on Pu)", "program": "dft", "known_error": "Our tests don't give its error for the magnetic order of a compound of Np or Pu, and it can choose the wrong order, or give one to a crystal that really has none."}, "notes": ["The moments are spins alone, and a site's is that within a sphere whose radius is about 0.4 of its atom's shortest bond.", "The values with spin–orbit coupling rest on a further run, with no atom moved and the spins started along c. All the others leave it out. A small change in an actinide's spin doesn't show that the coupling matters little.", "The moments on plutonium are the spins alone, without the orbital moment, which opposes the spin and is usually as large or larger. The real moments on plutonium, and their order, may be quite different, or they may vanish.", "With spin–orbit coupling a gap in r²SCAN+U is usually too narrow, so it needn't be nearer the real one than the gap without."], "caution": "Some of these results are doubtful; see the notes after them.", "values": {"magnetic_order": "ferromagnetic", "kind_of_order_is_decided_in_this_method": false, "net_moment_μB_per_formula_unit": 4.0, "magnetisation_T": 0.25, "site_moments_μB": {"Pu": 3.51}, "with_spin_orbit": {"sizes_of_spin_moments_μB": {"Pu": 3.36}, "net_spin_moment_μB_per_formula_unit": 3.86}, "without_it_on_the_same_k_points": {"sizes_of_spin_moments_μB": {"Pu": 3.51}, "net_spin_moment_μB_per_formula_unit": 4.0}}, "structure": {"cell": {"a": 6.943, "c": 8.974}, "sites": [["Rb", "2c", "1/3", "2/3", 0.25], ["Tl", "2b", 0, 0, 0], ["Pu", "2d", "2/3", "1/3", 0.25], ["F", "12i", 0.0714, 0.3993, 0.6226]], "relaxed_in": "r²SCAN+U (U = 1 eV on Pu)", "starting_structure": "a calculated one from the Alexandria database"}, "ground_state": {"method": "r²SCAN+U", "program": "dft", "energy_above_hull_meV_per_atom": 81}, "notes_on_the_results": {"notes": ["The lowest orders that were compared lie within 1 meV per magnetic atom of each other, so in this method the crystal would order only below about 10 K, if at all, unless other pairs of spins couple more strongly.", "The magnetic order is undecided, since the lowest states are too close to rank with confidence. One of them has opposed spins and no net moment, and the values are for another.", "This is the lowest state found from ten collinear starts. The gap depends on the order: in r²SCAN+U and on the same k-points, another state, with opposed spins and no net moment, has a gap that is 0.07 eV wider.", "An order of the f orbitals strains the crystal by up to 1.6% and shifts atoms by up to 0.04 Å, which is averaged out in the structure that is given.", "The electrons with a U may settle in several states, and this is the lowest that a search found in this cell. The orbitals with a U have less symmetry than the starting structure, and the atoms were free to follow. An order of f orbitals can distort a crystal far more here than it really does. A run that starts from free atoms' orbitals, with high parallel spins, ends instead in another insulating state. That lies 14 meV per atom above the lowest state that a search of the orbitals finds, with both on a starting guess that a learned potential had relaxed and DFT hadn't."]}}